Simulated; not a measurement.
{"formula": "Ag3Sc3HfSe8", "space_group": "R-3m", "property": "orbital make-up of the electronic states", "method": {"name": "r²SCAN, with Löwdin's projections of the states", "program": "our DFT code", "known_error": "In our tests on 61 crystals, our DFT code and VASP agreed within 0.05 eV on a centre and 1 point on a share nine times in ten, but another choice of orbitals often changes a share by 10 to 60% of itself, and typically moves a centre by 0.1 eV, or by 0.3 for an early metal's d and 0.7 for a metal's p."}, "notes": ["Our DFT code projects the states on free atoms' orbitals, made orthogonal by Löwdin's method, and our own script averages over energy, so counts and shares are approximate.", "A shell's centre is the mean energy of the middle 80% of its filled states, over all its element's atoms, and its marks are the means around their 10% and 90% points. Its count includes its share of the bonds, so a formally empty shell has one too.", "The shares of the highest filled and the lowest empty state are means over any states that are degenerate with them. Those within 0.3 eV can differ, since a flatter band nearby can outweigh that state.", "The rest of the states lies in shells that aren't named, such as most elements' outer s, or in no orbital, as between the atoms. Most metals' empty p shells aren't projected on, so their neighbours' counts and shares take in part of that weight.", "The d shell of Sc is wide enough to take in part of the neighbours' states, so its weight in the filled states can be too high.", "These states are calculated without spin–orbit coupling, which would split Hf 5d and Se 4p.", "The remaining notes are on the crystal's structure and ground state.", "r²SCAN puts Cu's and Ag's filled d levels too high, so such a compound's gap is typically 0.6 to 1.1 eV too narrow, and can close.", "With spin–orbit coupling a gap in r²SCAN is usually too narrow, so it needn't be nearer the real one than the gap without."], "structure": {"cell": {"a": 7.788, "c": 19.949}, "sites": [["Ag", "9d", 0.5, 0, 0.5], ["Sc", "9e", 0.5, 0, 0], ["Hf", "3a", 0, 0, 0], ["Se", "6c", 0, 0, 0.2566], ["Se", "18h", 0.1651, 0.8349, 0.076]], "relaxed_in": "r²SCAN", "starting_structure": "a calculated one from the Alexandria database"}, "values": {"filled_shells": {"Ag 4d": {"electrons_per_atom": 9.9, "centre_eV": -3.26, "lower_mark_eV": -4.2, "upper_mark_eV": -1.6}, "Sc 3d": {"electrons_per_atom": 1.6, "centre_eV": null, "lower_mark_eV": null, "upper_mark_eV": -0.9}, "Hf 5d": {"electrons_per_atom": 2.6, "centre_eV": null, "lower_mark_eV": null, "upper_mark_eV": -1.7}, "Se 4p": {"electrons_per_atom": 4.8, "centre_eV": -2.72, "lower_mark_eV": -4.5, "upper_mark_eV": -0.8}}, "shares_within_0.3_eV_of_the_valence_band_top_percent": {"Se 4p": 78, "Ag 4d": 15, "Sc 3d": 3, "Hf 5d": 1, "the rest": 3}, "shares_within_0.3_eV_of_the_conduction_band_bottom_percent": {"Sc 3d": 53, "Hf 5d": 27, "Se 4p": 8, "Ag 4d": 1, "the rest": 11}, "shares_of_the_highest_filled_state_percent": {"Se 4p": 86, "Ag 4d": 13, "the rest": 1}, "shares_of_the_lowest_empty_state_percent": {"Sc 3d": 52, "Hf 5d": 26, "Se 4p": 6, "Ag 4d": 2, "the rest": 15}}, "ground_state": {"method": "r²SCAN", "program": "our DFT code", "energy_above_hull_meV_per_atom": 33, "magnetic_order": "none"}, "notes_on_the_results": {"notes": ["Part of Sc 3d lies far down, among the s bands, which pull its lower mark down to −8.7 eV, and can pull its centre too, which comes out at −2.73 eV, so neither is given as a value.", "Part of Hf 5d lies far down, among the s bands, which pull its lower mark down to −10.9 eV, and can pull its centre too, which comes out at −3.73 eV, so neither is given as a value.", "Energies are from the valence-band top, and states are counted down to −12 eV, or −17 for Sc 3d, Hf 5d and Se 4p. A shell may have gaps between its marks, so its centre is a mean and needn't be a level. Weight in a distant band can pull a mark far out, and the centre too."]}, "run_times": {"this_property": ["Our DFT code, r²SCAN single point with density of states (15 atoms, 4×4×4 k-mesh, 9×9×9 k-mesh for the density of states): 28 s on 16 vCPUs (AMD EPYC)."]}}